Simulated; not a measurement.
{"formula": "Ru2AlB2", "space_group": "I4/mmm", "property": "optical response and colour of a metal", "method": {"name": "r²SCAN", "program": "dft", "known_error": "In our tests on 21 metals, its reflectance near 633 nm missed the measured one by 4 percentage points in the median, but by 19 to 28 in copper, TiN and AuAl₂, and in an earlier test by 38 in VN."}, "notes": ["The spectrum is that of independent particles, without local fields or spin–orbit coupling. The free electrons' damping isn't calculated, but taken as 0.1 eV. The transitions between bands are smeared by 0.1 eV, and their lifetimes, which would smooth peaks and dips, are left out.", "A reflectance is a flat surface's at normal incidence, and the colour is that of its mirror reflection in daylight. They and ε are means over polarisations. The film is free-standing and has that mean ε, and the sunlight is AM1.5G. The sphere is far smaller than the wavelength, and a value for a range is a mean over photon energy. The dip is the lowest clear local minimum from 390 to 750 nm, and its place is only rough.", "The lowest plasmon is taken as the first energy at which ε₁ rises through zero with an ε₂ under 2, or under 5 if that zero is sharp. The strongest peak of energy loss can lie far higher."], "structure": {"cell": {"a": 2.89, "c": 12.815}, "sites": [["Ru", "4e", 0, 0, 0.3774], ["Al", "2a", 0, 0, 0], ["B", "4d", 0, 0.5, 0.25]], "relaxed_in": "r²SCAN", "starting_structure": "a calculated one from the Alexandria database"}, "values": {"unscreened_plasma_energy_of_free_electrons_eV": 4.98, "least_unscreened_plasma_energy_over_polarisations_eV": 0.66, "polarisation_of_plasmon_and_onset": "across c", "lowest_plasmon_eV": 1.64, "interband_onset_eV": null, "width_of_clear_window_above_plasmon_eV": 0.0, "reflectance_percent": {"450 nm": 45, "550 nm": 40, "633 nm": 33, "650 nm": 31}, "permittivity_at_633_nm": {"ε1": 13, "ε2": 6.2}, "dip_in_reflectance": {"wavelength_nm": 720, "reflectance_percent": 23}, "interband_ε2": {"0.5 eV": 8.6, "0.75 eV": 13, "1 eV": 8.6, "1.25 eV": 7.5, "1.5 eV": 5.5, "2 eV": 6.2, "3 eV": 13, "5 eV": 12}, "colour_CIELAB": {"L*": 69, "a*": -6, "b*": -6, "C*": 9}, "sunlight_absorbed_by_an_opaque_piece_percent": 49, "daylight_through_a_10_nm_film_percent": 35, "width_of_hyperbolic_range_eV": 1.24, "absorption_of_a_small_sphere_in_water_um2_per_um3": {"400 to 700 nm": 8.9, "700 to 1350 nm": 12}, "mean_interband_ε2_from_800_to_2500_nm": 8.9}, "ground_state": {"method": "r²SCAN", "program": "dft", "energy_above_hull_meV_per_atom": 96, "magnetic_order": "none"}, "notes_on_the_results": {"notes": ["The free electrons' plasma energy is 4.98 eV (6.1 across c and 0.7 along c). The plasmon is given for light polarised across c, where the crystal conducts best. With the transitions between bands, the lowest plasmon lies at 1.64 eV, where that polarisation's ε₁ rises through zero and ε₂, with the free electrons' part, is 2.4. With such a loss a zero counts only if its width is under a fifth of its energy, and this one's width is 0.18 eV, which depends on the assumed damping. By axis, the lowest plasmons are: 1.64 eV across c and none under 8 eV (a zero at 6.89 eV is too damped) along c.", "Up to 8 eV, the mean ε₂ of the transitions between bands has local peaks of 13 at 0.7 eV, 19 at 2.7 eV and 21 at 3.6 eV. For light polarised across c, the ε₂ of the transitions between bands is already over 1 at 0.3 eV, the lowest energy that is looked at, so no onset is given. It is over 1 at the plasmon, so no clear window, in which it would stay under 1, opens there.", "At 633 nm, by axis, ε is 7.4 + 4.9i across c and 23 + 8.9i along c. Depending on the polarisation, it reflects 27% across c and 45% along c, a contrast of 18 points.", "Between 0.5 and 5 eV, a small sphere of it in water absorbs with its most prominent peak at 1.53 eV, where its cross-section for each volume is 39 μm² per μm³ and ε is −3.1 + 2.9i for the polarisation that absorbs most. The sphere's plasmon needs ε₁ near −3.5 and a small ε₂.", "From 0.3 eV, the lowest energy that is looked at, to 1.54 eV the crystal is hyperbolic: ε₁ is negative for one polarisation and positive for another, and in both larger in size than ε₂. The loss matters least at 0.49 eV, where ε is −130 + 39i across c and 36 + 8.3i along c. Its upper end is set by the negative ε₁, and just beyond it ε is −2.6 + 2.8i across c."]}, "run_times": {"this_property": ["r²SCAN single point with independent-particle optics (5 atoms, 1,125 k-points, 50 bands, k·p interpolation between the k-points): 61 s on 4 vCPUs (Intel Xeon)."]}}